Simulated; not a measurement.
{"formula": "GeSi3", "space_group": "P-4m2", "property": "a dopant's or impurity's charge states, levels and formation energy", "of": {"defect": "Y on Si's site", "site": ["Si", "2g", 0, 0.5, 0.2549]}, "series": ["Guests on Si's site in GeSi3 (P-4m2)", "Y on Si's site in different crystals"], "results": {"r²SCAN": {"method": {"name": "r²SCAN supercell at one k-point, searched from several starting structures in PBEsol, corrected for its size, and set against HSE06's band edges, with the energies of the states that are stable or nearly so from a larger supercell of 96 atoms at four k-points", "program": "VASP 6.6.1 for the supercells and the alignment of the band edges, and our DFT code for the host's permittivities, gap in HSE06 and competing phases, with our own scripts for the search, the relaxations and the size correction", "known_error": "As it's run here, 23 levels of single acceptors were 0.20 eV from measured ones on average, or 48% of their mean depth, and mostly too deep. It gave no value for 1 more, which may be the harder ones. For impurities of all sorts it missed our pass mark in Ge, since it lacked over a fifth of the levels and it often mistook the change from one guest to another: 29 levels were 24% of the gap off on average, and mostly too high. The tests of the method as it's run here weren't blind: the calculation, and our rules for which values count, were refined after results on those cases had been seen, though nothing was fitted to them. With earlier builds and no larger supercell, a blind test missed our pass mark on 15 acceptors, whose depths were 0.20 eV from measured ones on average (75% of the mean depth), and mostly too large. Formation energies were checked only for 8 interstitial 3d metals in Si, and were 0.43 eV (16%) from measured ones on average, and mostly too low.", "formation_energies": "They are VASP's, all lowered by 0.01 eV, which is our DFT code's difference from it on single points at a charge of −1, each with its own elements. That is because VASP's PAW files here are lighter."}, "values": {"host_band_gap_in_HSE06_eV": 0.92, "stable_charges": [1, 0, -1], "transition_levels": [{"charges": "+1/0", "above_valence_band_eV": 0.35, "below_conduction_band_eV": 0.58}, {"charges": "0/-1", "above_valence_band_eV": 0.38, "below_conduction_band_eV": 0.54}], "formation_energy_with_fermi_level_at_valence_band_top_eV": {"+1": 3.93, "0": 4.27, "-1": 4.66}, "formation_energy_with_fermi_level_in_mid_gap_eV": 4.19, "growth_for_these_energies": {"favours_the_defect": "most", "chemical_potentials_from_elements_at_0_K_eV": {"Y": -2.07, "Si": 0.0}, "in_equilibrium_with": ["the phases into which the crystal would decompose, in its place", "elemental Ge", "elemental Si", "solid Y₃Ge₅ from the Materials Project"]}, "unpaired_electrons": {"+1": 0, "0": 1, "-1": 0}, "capture_of_a_carrier": {"check_of_the_relaxation_energy": {"method": "r²SCAN in VASP, on its own structures, corrected for each cell's size", "in_the_first_supercell_at_one_k_point_eV": 0.59, "in_96_atoms_with_four_k_points_eV": 0.3, "note": "If the defect's level is nearly degenerate, those four can hide a real Jahn–Teller distortion, and that cell's value may itself be too low."}, "doubt": "In r²SCAN a larger supercell with four k-points makes the relaxation energy 49% lower. If the defect's level is nearly degenerate, those four can hide a real Jahn–Teller distortion, and that cell's value may itself be too low. Neither cell's value is known to be right. This capture's own is the first cell's, so it and the distance, Huang–Rhys factor, barrier and emission that go with it can't be trusted. The zero-phonon line doesn't depend on it.", "charge_before": 0, "captures": "electron", "zero_phonon_line_eV": 0.54, "relaxation_energy_eV": 0.59, "mean_phonon_energy_meV": null, "huang_rhys_factor": null, "classical_barrier_to_nonradiative_capture_eV": null, "emission_peak_if_radiative_eV": null, "emission_width_at_300_K_eV": null}}, "bader_charges": {"method": "Bader's partition of r²SCAN's density in our DFT code, on VASP's structures and spins, in units of e. They are usually much smaller than formal charges.", "doubt": "For this defect, or for many in silicon, our DFT code warned of the partition, or left some electrons in basins without a nucleus. So all these charges may be far off.", "by_the_cell's_charge": {"+1": {"guest": 1.61, "atom_that_it_replaces": 0.17, "nearest_neighbours": [{"element": "Ge", "count": 2, "mean_charge": -0.85, "in_the_perfect_crystal": -0.37}, {"element": "Si", "count": 2, "mean_charge": -0.06, "in_the_perfect_crystal": 0.05}]}, "0": {"guest": 1.59, "atom_that_it_replaces": 0.17, "nearest_neighbours": [{"element": "Ge", "count": 1, "mean_charge": -0.7, "in_the_perfect_crystal": -0.37}, {"element": "Si", "count": 5, "mean_charge": -0.17, "in_the_perfect_crystal": 0.12}]}, "−1": {"guest": 1.7, "atom_that_it_replaces": 0.17, "nearest_neighbours": [{"element": "Ge", "count": 2, "mean_charge": -0.46, "in_the_perfect_crystal": -0.37}, {"element": "Si", "count": 5, "mean_charge": -0.15, "in_the_perfect_crystal": 0.12}]}}}, "second_code": {"method": "Our DFT code repeated the stable states in r²SCAN as single points on VASP's structures and spins, with its own PAW files and its own energies of the elements. It then searched each for a lower electronic state, with the spin free and the atoms held. The structures, the band edges, any change in a larger supercell and any hydrogen-like estimate are taken from the first calculation, so those aren't checked.", "levels_above_valence_band": {"(+1/0)": {"VASP_eV": 0.35, "dft_eV": 0.35, "difference_as_percent_of_the_gap": 0.5}, "(0/−1)": {"VASP_eV": 0.38, "dft_eV": 0.38, "difference_as_percent_of_the_gap": -0.2}}, "formation_energy_from_the_elements_in_mid_gap": {"VASP_eV": 2.14, "dft_eV": 2.12, "difference_as_percent": -0.7}, "search_by_charge": {"+1": "It found no state more than 0.05 eV lower.", "0": "It found no state more than 0.05 eV lower.", "−1": "It found no state more than 0.05 eV lower."}}, "g0w0": {"method": "Our DFT code ran G₀W₀ from r²SCAN, without spin–orbit coupling, on the host's own cell, with a k-mesh of 4×4×3, and on the defect's closed shells, with the supercell's 48 sites and one k-point. A closed shell's quasiparticle gives the level with the atoms held, and our own code corrects that for the cell's size, taking its charge as a point. VASP's energy of the relaxation that follows is added where an electron leaves, and subtracted where one arrives. A level that takes several electrons at once is the mean of its steps. These levels weren't converged in the cell's size or checked against measurements, and a d or f level can depend strongly on the functional from which G₀W₀ starts.", "host's_gap_eV": 1.05, "levels": {"(+1/0)": {"r²SCAN's_level_as_percent_of_HSE06's_gap": 37, "G₀W₀'s_level_above_its_valence_band_eV": 0.36, "as_percent_of_its_gap": 35, "steps": [{"from_charge": 1, "to_charge": 0, "G₀W₀'s_level_with_the_atoms_held_eV": 0.7, "r²SCAN's_relaxation_energy_eV": 0.05, "change_in_a_larger_supercell_eV": -0.28}]}, "(0/−1)": {"r²SCAN's_level_as_percent_of_HSE06's_gap": 41, "G₀W₀'s_level_above_its_valence_band_eV": 0.42, "as_percent_of_its_gap": 40, "steps": [{"from_charge": -1, "to_charge": 0, "G₀W₀'s_level_with_the_atoms_held_eV": 0.35, "r²SCAN's_relaxation_energy_eV": 0.0, "change_in_a_larger_supercell_eV": 0.07}]}}}}, "HSE06": {"method": {"name": "HSE06 supercell at one k-point, with the atoms relaxed from where r²SCAN left them after a search in PBEsol, and corrected for its size, with r²SCAN's changes of energy in a larger supercell of 96 atoms at four k-points", "program": "Our DFT code, after the semilocal runs in VASP 6.6.1, with our own scripts for the search, the relaxations and the size correction", "known_error": "As it's run here, 22 levels of single acceptors were 0.12 eV from measured ones on average, or 29% of their mean depth. It gave no value for 2 more, which may be the harder ones. For impurities of all sorts it missed our pass mark in Ge, since it lacked over a fifth of the levels and it often mistook the change from one guest to another: 30 levels were 24% of the gap off on average, and mostly too high. The tests of the method as it's run here weren't blind: the calculation, and our rules for which values count, were refined after results on those cases had been seen, though nothing was fitted to them."}, "values": {"host_band_gap_eV": 0.91, "stable_charges": [1, -1], "further_charges_may_be_stable": true, "transition_levels": [{"charges": "+1/-1", "above_valence_band_eV": 0.26, "below_conduction_band_eV": 0.66}]}}, "DD-RSH-CAM": {"method": {"name": "DD-RSH-CAM supercell at one k-point, with the atoms relaxed from where r²SCAN left them after a search in PBEsol, and corrected for its size, with r²SCAN's changes of energy in a larger supercell of 96 atoms at four k-points", "program": "Our DFT code, after the semilocal runs in VASP 6.6.1, with our own scripts for the search, the relaxations and the size correction", "known_error": "As it's run here, 20 levels of single acceptors were 0.53 eV from measured ones on average, or 122% of their mean depth, and mostly too deep. We count that as a miss. It gave no value for 4 more, which may be the harder ones. For impurities of all sorts it missed our pass mark in Ge, since it lacked over a fifth of the levels and it often mistook the change from one guest to another: 30 levels were 23% of the gap off on average, and mostly too high. The tests of the method as it's run here weren't blind: the calculation, and our rules for which values count, were refined after results on those cases had been seen, though nothing was fitted to them."}, "values": {"host_band_gap_eV": 0.86, "stable_charges": [1, 0, -1], "transition_levels": [{"charges": "+1/0", "above_valence_band_eV": 0.22, "below_conduction_band_eV": 0.64}, {"charges": "0/-1", "above_valence_band_eV": 0.25, "below_conduction_band_eV": 0.61}], "capture_of_a_carrier": {"check_of_the_relaxation_energy": {"method": "r²SCAN in VASP, on its own structures, corrected for each cell's size", "in_the_first_supercell_at_one_k_point_eV": 0.59, "in_96_atoms_with_four_k_points_eV": 0.3, "note": "If the defect's level is nearly degenerate, those four can hide a real Jahn–Teller distortion, and that cell's value may itself be too low."}, "doubt": "In r²SCAN a larger supercell with four k-points makes the relaxation energy 49% lower. If the defect's level is nearly degenerate, those four can hide a real Jahn–Teller distortion, and that cell's value may itself be too low. Neither cell's value is known to be right. This capture's own is the first cell's, so it and the distance, Huang–Rhys factor, barrier and emission that go with it can't be trusted. The zero-phonon line doesn't depend on it.", "charge_before": 0, "captures": "electron", "zero_phonon_line_eV": 0.61, "relaxation_energy_eV": 0.6, "mean_phonon_energy_meV": null, "huang_rhys_factor": null, "classical_barrier_to_nonradiative_capture_eV": null, "emission_peak_if_radiative_eV": null, "emission_width_at_300_K_eV": null}}}}, "agreement": "The functionals r²SCAN, HSE06 and DD-RSH-CAM agree that this defect can turn positive (a donor level) or negative (an acceptor level), but not on its charges: in r²SCAN and DD-RSH-CAM it is stable at a charge of +1, 0 and −1; in HSE06 at +1 and −1. A level counts here however deep it is, and needn't dope the crystal. Further charges may be stable in HSE06. Of the levels that can be compared, (+1/0) differs most: r²SCAN and DD-RSH-CAM put it 38% and 26% of the way up their gaps, and differ by 12% of the gap. These results aren't independent: the hybrids start from r²SCAN's structures and spins, or from each other's, and try no other charge, and r²SCAN takes HSE06's band edges.", "formation_energy_from_the_elements_in_mid_gap": {"about": "The guest comes from its element at 0 K, and any atom that it replaces returns to its own, so no compound limits their chemical potentials. The Fermi level is in the middle of HSE06's gap, and each method has its own lowest charge there. The elements have r²SCAN's structures and magnetic orders in each method, but for weak moments and moves worth under 0.05 eV, and any change that r²SCAN found in a larger supercell is added in each. Unless it's noted otherwise, the r²SCAN and rev-vdW-DF2 values are VASP's, shifted by our DFT code's difference from it on single points in r²SCAN. The HSE06 value comes from the same code and supercells as its levels, with no dispersion forces. The rev-vdW-DF2 value comes from single points in VASP on r²SCAN's structures and spins, at each charge within 0.5 eV of the lowest in r²SCAN. HSE06's and rev-vdW-DF2's formation energies haven't been checked against measurements. HSE06's value rests on elemental Y, and a hybrid is poorly suited to a metal with partly filled d bands.", "r²SCAN": {"program": "VASP, shifted towards our DFT code", "charge": -1, "energy_eV": 2.12}, "HSE06": {"program": "our DFT code", "charge": -1, "energy_eV": 2.12, "by_charge_with_fermi_level_at_valence_band_top_eV": {"+1": 2.06, "−1": 2.58}}, "rev-vdW-DF2": {"program": "VASP, shifted towards our DFT code", "charge": -1, "energy_eV": 1.87}, "agreement": {"on_the_sign": "they agree", "spread_eV": 0.25, "spread_as_percent_of_the_mean_size": 12}}, "explaining_quantities": {"about": "These are for the first supercell, and the charges that came out stable, except those whose energy is only an estimate. Each functional relaxes from the last one's structure, and stops once it's predicted to gain under 8 meV more (16 in r²SCAN, after its first step), so distances may be a few hundredths of an Å off its own minimum, or still the last one's. One k-point can split bonds that should be equal, by as much as 6% for a soft centre in a narrow gap, and so a splitting of that size doesn't show a real distortion. A guest's move off its site may be false too. Orbitals are Kohn–Sham ones at the supercell's one k-point, which misses the band edges, and count from that functional's own valence-band top with no correction for the cell's charge, so they aren't transition levels. The nearest atoms needn't all be bonded.", "host_band_edges_on_r²SCAN's_structure_with_the_mean_potentials_aligned": {"r²SCAN": {"valence_band_top_eV": 0.0, "conduction_band_bottom_eV": 0.57}, "HSE06": {"valence_band_top_eV": -0.23, "conduction_band_bottom_eV": 0.69}}, "host_static_permittivity_in_r²SCAN_principal_values": [12.4, 12.4, 12.4], "r²SCAN": {"moments_and_shares": "within VASP's atomic spheres", "nearest_atoms_of_the_replaced_atom_Å": {"Si": [2.36, 2.36], "Ge": [2.39, 2.39]}, "by_charge": {"+1": {"nearest_atoms_Å": {"Ge": [2.68, 2.7], "Si": [2.9, 2.92, 3.33, 3.35]}, "guest_off_its_site_Å": 0.95, "largest_move_of_a_host_atom_Å": 0.74, "the_cell's_moment_μB": 0, "highest_filled_orbital": {"eV": -0.4, "percent_on_the_guest": 24}, "lowest_empty_orbital": {"eV": 0.56, "percent_on_the_guest": 18}}, "0": {"nearest_atoms_Å": {"Si": [2.65, 2.68, 2.87, 2.9, 2.98, 3.28], "Ge": [2.69]}, "guest_off_its_site_Å": 1.42, "largest_move_of_a_host_atom_Å": 0.48, "the_cell's_moment_μB": 1, "moment_on_the_guest_μB": 0.06, "highest_filled_orbital": {"eV": 0.28, "percent_on_the_guest": 11}, "lowest_empty_orbital": {"eV": 0.54, "percent_on_the_guest": 13}}, "-1": {"nearest_atoms_Å": {"Si": [2.79, 2.8, 3.1, 3.35, 3.41], "Ge": [2.84, 2.92]}, "guest_off_its_site_Å": 0.95, "largest_move_of_a_host_atom_Å": 1.44, "the_cell's_moment_μB": 0, "highest_filled_orbital": {"eV": -0.04, "percent_on_the_guest": 11}, "lowest_empty_orbital": {"eV": 0.95, "percent_on_the_guest": 31}}}}, "HSE06": {"moments_and_shares": "Hirshfeld's and Voronoi's, in our DFT code", "nearest_atoms_of_the_replaced_atom_Å": {"Si": [2.36, 2.36], "Ge": [2.39, 2.39]}, "by_charge": {"+1": {"nearest_atoms_Å": {"Ge": [2.7, 2.7], "Si": [2.88, 2.89, 3.34, 3.36]}, "guest_off_its_site_Å": 0.93, "largest_move_of_a_host_atom_Å": 0.75, "the_cell's_moment_μB": 0, "highest_filled_orbital": {"eV": -0.41, "percent_on_the_guest": 13}, "lowest_empty_orbital": {"eV": 0.88, "percent_on_the_guest": 7}}, "-1": {"nearest_atoms_Å": {"Si": [2.79, 2.8, 3.12, 3.32, 3.39], "Ge": [2.85, 2.91]}, "guest_off_its_site_Å": 0.95, "largest_move_of_a_host_atom_Å": 1.43, "the_cell's_moment_μB": 0, "highest_filled_orbital": {"eV": -0.02, "percent_on_the_guest": 5}, "lowest_empty_orbital": {"eV": 1.32, "percent_on_the_guest": 13}}}}, "DD-RSH-CAM": {"moments_and_shares": "Hirshfeld's and Voronoi's, in our DFT code", "nearest_atoms_of_the_replaced_atom_Å": {"Si": [2.36, 2.36], "Ge": [2.39, 2.39]}, "by_charge": {"+1": {"nearest_atoms_Å": {"Ge": [2.7, 2.71], "Si": [2.88, 2.89, 3.32, 3.34, 3.38]}, "guest_off_its_site_Å": 0.97, "largest_move_of_a_host_atom_Å": 0.77, "the_cell's_moment_μB": 0, "highest_filled_orbital": {"eV": -0.42, "percent_on_the_guest": 12}, "lowest_empty_orbital": {"eV": 0.91, "percent_on_the_guest": 7}}, "0": {"nearest_atoms_Å": {"Si": [2.64, 2.67, 2.87, 2.89, 2.98, 3.27], "Ge": [2.72, 3.3]}, "guest_off_its_site_Å": 1.42, "largest_move_of_a_host_atom_Å": 0.52, "the_cell's_moment_μB": 1, "moment_on_the_guest_μB": 0.08, "highest_filled_orbital": {"eV": 0.26, "percent_on_the_guest": 6}, "lowest_empty_orbital": {"eV": 0.81, "percent_on_the_guest": 7}}, "-1": {"nearest_atoms_Å": {"Si": [2.78, 2.79, 3.1, 3.32, 3.38], "Ge": [2.86, 2.91]}, "guest_off_its_site_Å": 0.97, "largest_move_of_a_host_atom_Å": 1.44, "the_cell's_moment_μB": 0, "highest_filled_orbital": {"eV": -0.04, "percent_on_the_guest": 5}, "lowest_empty_orbital": {"eV": 1.25, "percent_on_the_guest": 14}}}}}, "structure": {"host": {"relaxed_in": "r²SCAN", "relaxed_by": "our DFT code", "cell": {"a": 3.886, "c": 5.493}, "sites": [["Ge", "1a", 0, 0, 0], ["Si", "1c", 0.5, 0.5, 0.5], ["Si", "2g", 0, 0.5, 0.2549]], "starting_structure": "an ordered model of a disordered alloy, made by putting other elements into a structure from the Materials Project or the Crystallography Open Database and relaxing it with the learned potential PET-OMat"}, "defect_in_r²SCAN": {"supercell_vectors_Å": [[-3.886, -7.771, -5.493], [3.886, -7.771, 5.493], [-7.771, 3.886, 5.493]], "the_16_nearest_atoms_from_the_guest_by_charge_Å": {"+1": [["Ge", 0.06, 2.6, -0.67], ["Ge", 0.05, -2.59, -0.74], ["Si", -1.85, 0.03, 2.23], ["Si", 1.93, 0.03, 2.19], ["Si", -1.95, -1.95, -1.86], ["Si", -1.94, 2.03, -1.84], ["Si", 2.04, -1.95, -1.87], ["Si", 2.04, 2.03, -1.87], ["Si", -1.86, 0.05, -3.15], ["Si", 1.95, 0.04, -3.18], ["Si", -3.84, 0.02, 0.99], ["Si", 3.95, 0.02, 1.0], ["Si", 0.03, -3.98, 1.09], ["Si", 0.0, 4.07, 1.08], ["Ge", -3.86, -1.92, -0.41], ["Ge", -3.87, 1.98, -0.4]], "0": [["Si", -2.16, -1.4, 0.61], ["Si", 2.28, -1.26, 0.66], ["Ge", 0.12, 0.93, -2.52], ["Si", -2.01, 0.67, 1.93], ["Si", 0.11, 2.78, -0.83], ["Si", 2.15, 0.75, 1.93], ["Si", -1.89, 2.62, 0.52], ["Ge", 0.08, 0.75, 3.24], ["Ge", 0.01, -2.7, -1.98], ["Si", 2.03, 2.7, 0.58], ["Si", -1.92, 0.78, -3.67], ["Si", -3.98, -1.19, -0.79], ["Si", 2.06, -3.16, 1.95], ["Si", -1.96, -3.24, 1.97], ["Si", 4.05, -1.16, -0.79], ["Si", 2.11, 0.82, -3.73]], "-1": [["Si", 1.99, 0.91, 1.74], ["Si", -2.03, 0.92, 1.7], ["Ge", -0.03, 2.63, -1.06], ["Ge", -0.01, -2.21, -1.91], ["Si", -0.01, -3.08, 0.38], ["Si", 2.0, -0.98, -2.5], ["Si", -2.04, -1.06, -2.51], ["Si", 1.98, -1.03, 3.05], ["Si", -1.99, -1.02, 3.04], ["Si", 1.95, -2.97, 1.7], ["Si", -1.95, -2.99, 1.71], ["Si", 3.9, 0.91, 0.41], ["Si", -3.94, 0.89, 0.35], ["Ge", 3.89, -1.02, -1.0], ["Ge", -3.92, -1.06, -1.04], ["Si", 1.9, 2.87, -2.48]]}}}, "notes": {"on all the methods": ["Charges from +1 to −1 were calculated, in a supercell of 48 atoms whose images lie 10.3 Å apart. There, at one mean-value k-point, away from Γ, VASP relaxed 80 defect structures with PBEsol, and then, with r²SCAN, the best at each charge that the defect held. A relaxation stops, often at its first step in the second functional, once it is predicted to gain under 4 meV more in the first or 8 meV in the second (16 after its first step), and that gain is counted. One that runs out of steps may have up to 50 meV left. The size correction (after Kumagai and Oba) uses a static permittivity of 12.4. Of the structures in PBEsol, 36 began from random distortions on the reported site, at charges of +1, 0 and −1. Where PBEsol left other forms near the best there, the lowest few were relaxed in r²SCAN too. Next, four in PBEsol began from the best structure of a nearby charge. Of the forms from PBEsol, the best with the guest on its site was also relaxed in r²SCAN, however high it lay, at −1. That stage lowered the first supercell's own state by 0.32 eV at −1. Since the first supercell's size can decide between close structures, eight more of them, at charges of +1, 0 and −1, were relaxed in r²SCAN in a larger one too. No clearly lower state came of that. Each of two sites of Si had its own search through the charges. The numbers here are for the site Si2, on which the defect costs least in r²SCAN, to within 0.05 eV, at a charge of +1.", "The levels on the other site are only for information, and are from r²SCAN's energies in the first supercell, counted from HSE06's valence-band top. On Si1 it costs 0.20 eV more in mid-gap, and has (+1/0) at 0.49 eV; (0/−1) at 0.62 eV.", "Only the nearest neighbours are listed, so longer bonds may be left out.", "An element's sites are numbered in the order in which the structure lists them.", "Every value leaves out spin–orbit coupling, which in r²SCAN narrows the host's gap by 0.04 eV (7%).", "The host was relaxed with its symmetry kept. On a coarser k-mesh that both codes took, VASP's gap with the supercell's PAW files differs from our DFT code's in HSE06 by +0.010 eV (+1.1%), and in DD-RSH-CAM by +0.031 eV (+3.5%).", "DD-RSH-CAM's share of exact exchange comes from the electronic permittivity in r²SCAN, and wasn't made self-consistent. Fitted to the screening in the random-phase approximation on r²SCAN's bands, its inverse range is 1.23 Å⁻¹.", "The search can still miss a lower structure. In 91 settled defects of a random sample, twelve further random starting structures at each charge that they held lowered the least energy at some Fermi level by over 0.1 eV in 11, in r²SCAN's first supercell. The median of those falls was 0.4 eV (17% of the gap), and the largest 1.9 eV. Counting unstable charges too, 27 of 424 states fell by over 0.1 eV. This record's values include no such further random structures.", "At a charge of −1, the search's last stage replaced its earlier state, for a gain of under 0.5 eV. That earlier state could still be the lower in a larger supercell or a hybrid.", "To scale any error here, 0.1 eV is 11% of this crystal's gap in HSE06. The tests and other runs of ours that the methods' notes cite mostly used earlier builds of the programs."], "on r²SCAN": ["Aligned by the mean electrostatic potential, HSE06's valence-band top lies 0.23 eV below r²SCAN's, and its conduction-band bottom 0.12 eV above r²SCAN's, whose gap is 0.57 eV with the supercell's settings. Unless it is said below, a deep level stays put while those edges move, so its depth changes by that edge's shift.", "With r²SCAN, VASP also relaxed the states that are stable or nearly so in a larger supercell, of 96 atoms whose images lie 13.5 Å apart, and corrected them likewise. That changed their energies by +0.44 eV at +1, +0.16 eV at 0 and +0.22 eV at −1. In that cell they and the perfect crystal were last relaxed with four k-points in place of one, which by itself changed their energies by up to 0.05 eV. The results include those changes, while the structures and the relaxation that follows a capture are the first cell's. Any other charge takes the change of the nearest one that was repeated. Counting from the valence-band top, the first cell alone gave (+1/−1) at 0.47 eV. A still larger cell might move (+1/0) and the formation energy by up to as much again, either way.", "At a charge of −1, it has 5 Si at 2.79 to 3.41 Å and 2 Ge at 2.84 to 2.92 Å, where Si had 2 Si at 2.36 Å and 2 Ge at 2.39 Å, and lies 0.9 Å off the site, and one Ge atom has moved 1.4 Å away from the defect's site. At a charge of 0, with one unpaired electron and 50% of the atoms' spin on two Ge and one Y, it has 5 Si at 2.65 to 2.98 Å and 1 Ge at 2.69 Å, where Si had 2 Si at 2.36 Å and 2 Ge at 2.39 Å (of which 1 Ge is now 3.35 Å away), and lies 1.4 Å off the site. At a charge of +1, it has 2 Ge at 2.69 Å and 2 Si at 2.91 Å, where Si had 2 Si at 2.36 Å and 2 Ge at 2.39 Å, and lies 1.0 Å off the site, and 2 Ge atoms have moved 0.7 Å away from the defect's site.", "These energies put the crystal 8 meV per atom above its competing phases of other formulas, which is within the functional's error, so it is taken as level with them, which narrows the chemical potentials' range or fixes them.", "At a charge of 0 the defect can capture an electron from the conduction-band bottom, which frees 0.54 eV. The atoms then move, by 15.3 amu^½ Å in mass-weighted distance, and give 0.59 eV to phonons. Of that relaxation, 0.07 eV is the correction for the cell's size, mostly for the ions' polarisation beyond it. The motion and its forces are only those within the cell. Any error in HSE06's gap passes into these energies. So this capture's relaxation probably includes a step from one well to another, which one pair of parabolas doesn't describe, and no phonon energy, Huang–Rhys factor, barrier or width is given. In our tests of an earlier version of this method in GaN, emission peaks were 0.15 to 0.9 eV too low, or 4 to 26% of its gap. In r²SCAN a larger supercell with four k-points makes the relaxation energy 49% lower. If the defect's level is nearly degenerate, those four can hide a real Jahn–Teller distortion, and that cell's value may itself be too low. Neither cell's value is known to be right. This capture's own is the first cell's, so it and the distance, Huang–Rhys factor, barrier and emission that go with it can't be trusted. The zero-phonon line doesn't depend on it.", "The supercell's shape and volume were held, and the strain around this Y reaches its images, so the formation energies may be too high or too low.", "The charge 0 is stable by only 0.02 eV, which is within this method's error, so it may not be stable at all. Where Y has a partly filled d shell, its levels are less sure, since r²SCAN misplaces such a shell.", "The chemical potentials rest on energies at 0 K in r²SCAN, by our DFT code, of the elements, the host and any competing phases, each relaxed within its symmetry and searched for lower magnetic states in small cells. Those phases were picked from lists of known and predicted crystals by earlier calculations and learned potentials' estimates, so one may have been missed. Unmeasured cells that seem to be only the host with a little of the guest weren't counted."], "on HSE06": ["Our DFT code then relaxed the perfect cell and three of the defect's structures in HSE06, on the same lattice. The perfect cell's atoms hardly moved. The valence-band top and the gap of 0.91 eV are HSE06's by our DFT code for the crystal's own cell, whose atoms were relaxed likewise, but on a k-mesh and with its symmetry kept. That narrowed the gap by 0.01 eV.", "At each structure's end our DFT code searched for a lower electronic state, with the net spin free. The atoms were held in that search, so it can miss a state that is lower only once they have moved. For the states that count it found none more than 0.03 eV lower.", "With r²SCAN, VASP also relaxed the states that are stable or nearly so in a larger supercell, of 96 atoms whose images lie 13.5 Å apart, and corrected them likewise. That changed their energies by +0.44 eV at +1, +0.16 eV at 0 and +0.22 eV at −1. In that cell they and the perfect crystal were last relaxed with four k-points in place of one, which by itself changed their energies by up to 0.05 eV. HSE06 wasn't run in that cell, and its energies at those charges are given the same changes. A still larger cell might move a level by up to as much again, either way. Any other charge takes the change of the nearest one that was repeated.", "As the Fermi level rises through the gap, the defect's charge goes from +1 to −1. (+1/−1) lies 0.26 eV above the valence-band top and 0.66 eV below the conduction-band bottom. It takes more than one electron at once, but there the charge 0 lies 0.01 eV higher, so near that a negative U isn't shown.", "Counting from the valence-band top, the study from r²SCAN's energies, in HSE06's gap of 0.92 eV on r²SCAN's structure, has (+1/0) at 0.35 eV; (0/−1) at 0.38 eV.", "At a charge of −1, it has 5 Si at 2.79 to 3.39 Å and 2 Ge at 2.85 to 2.91 Å, where Si had 2 Si at 2.36 Å and 2 Ge at 2.39 Å, and lies 0.9 Å off the site, and one Ge atom has moved 1.4 Å away from the defect's site. At a charge of +1, it has 2 Ge at 2.70 Å and 2 Si at 2.88 Å, where Si had 2 Si at 2.36 Å and 2 Ge at 2.39 Å, and lies 0.9 Å off the site, and 2 Ge atoms have moved 0.7 Å away from the defect's site.", "The defect's own relaxation in HSE06 gained 0.01 eV at +1, 0.01 eV at 0 and 0.01 eV at −1.", "The following capture's numbers are only for information, and aren't settled, since one of its two states isn't counted as stable. At a charge of 0 the defect can capture an electron from the conduction-band bottom, which frees 0.66 eV. The atoms then move, by 15.6 amu^½ Å in mass-weighted distance, and give 0.62 eV to phonons, so the emission peaks at 0.04 eV. Of that relaxation, 0.06 eV is the correction for the cell's size, mostly for the ions' polarisation beyond it. The motion and its forces are only those within the cell. Any error in HSE06's gap passes into these energies. So this capture's relaxation probably includes a step from one well to another, which one pair of parabolas doesn't describe, and no phonon energy, Huang–Rhys factor, barrier or width is given. This capture is at the level (0/−1), 0.25 eV above the valence-band top and 0.66 eV below the conduction-band bottom. That isn't among the levels above, since the state at a charge of 0 misses being stable by 0.01 eV where it comes nearest. In that state, with one unpaired electron and 40% of the atoms' spin on two Ge and one Y, it has 5 Si at 2.64 to 3.00 Å and 1 Ge at 2.71 Å, where Si had 2 Si at 2.36 Å and 2 Ge at 2.39 Å (of which 1 Ge is now 3.33 Å away), and lies 1.4 Å off the site."], "on DD-RSH-CAM": ["Our DFT code then relaxed the perfect cell and three of the defect's structures in DD-RSH-CAM, on the same lattice. The perfect cell's atoms hardly moved. The valence-band top and the gap of 0.86 eV are DD-RSH-CAM's by our DFT code for the crystal's own cell, whose atoms were relaxed likewise, but on a k-mesh and with its symmetry kept. That narrowed the gap by 0.03 eV. DD-RSH-CAM's share of exact exchange falls from 100% at short range to 8% at long range, which is the inverse of the crystal's electronic permittivity, and is half way between at 0.4 Å.", "At each structure's end our DFT code searched for a lower electronic state, with the net spin free. The atoms were held in that search, so it can miss a state that is lower only once they have moved. For the states that count it found none more than 0.03 eV lower.", "With r²SCAN, VASP also relaxed the states that are stable or nearly so in a larger supercell, of 96 atoms whose images lie 13.5 Å apart, and corrected them likewise. That changed their energies by +0.44 eV at +1, +0.16 eV at 0 and +0.22 eV at −1. In that cell they and the perfect crystal were last relaxed with four k-points in place of one, which by itself changed their energies by up to 0.05 eV. DD-RSH-CAM wasn't run in that cell, and its energies at those charges are given the same changes. A still larger cell might move a level by up to as much again, either way. Any other charge takes the change of the nearest one that was repeated.", "As the Fermi level rises through the gap, the defect's charge goes from +1 to 0, then −1. (+1/0) lies 0.22 eV above the valence-band top and 0.64 eV below the conduction-band bottom. (0/−1) lies 0.25 eV above the valence-band top and 0.61 eV below the conduction-band bottom.", "Counting from the valence-band top, the study from r²SCAN's energies, in HSE06's gap of 0.9 eV, has (+1/0) at 0.35 eV; (0/−1) at 0.38 eV. That puts (+1/0) 0.58 eV and (0/−1) 0.54 eV below HSE06's conduction-band bottom.", "At a charge of −1, it has 5 Si at 2.78 to 3.38 Å and 2 Ge at 2.86 to 2.91 Å, where Si had 2 Si at 2.36 Å and 2 Ge at 2.39 Å, and lies 1.0 Å off the site, and one Ge atom has moved 1.4 Å away from the defect's site. At a charge of 0, with one unpaired electron and 38% of the atoms' spin on two Ge and one Y, it has 5 Si at 2.64 to 2.98 Å and 1 Ge at 2.72 Å, where Si had 2 Si at 2.36 Å and 2 Ge at 2.39 Å (of which 1 Ge is now 3.30 Å away), and lies 1.4 Å off the site. At a charge of +1, it has 2 Ge at 2.71 Å and 2 Si at 2.89 Å, where Si had 2 Si at 2.36 Å and 2 Ge at 2.39 Å, and lies 1.0 Å off the site, and 2 Ge atoms have moved 0.7 to 0.8 Å away from the defect's site.", "The defect's own relaxation in DD-RSH-CAM gained 0.02 eV at +1, 0.01 eV at 0 and 0.02 eV at −1.", "At a charge of 0 the defect can capture an electron from the conduction-band bottom, which frees 0.61 eV. The atoms then move, by 15.6 amu^½ Å in mass-weighted distance, and give 0.60 eV to phonons. Of that relaxation, 0.06 eV is the correction for the cell's size, mostly for the ions' polarisation beyond it. The motion and its forces are only those within the cell. Any error in DD-RSH-CAM's gap passes into these energies. So this capture's relaxation probably includes a step from one well to another, which one pair of parabolas doesn't describe, and no phonon energy, Huang–Rhys factor, barrier or width is given. This hybrid's light, as it's calculated here, wasn't checked against measurement. In r²SCAN a larger supercell with four k-points makes the relaxation energy 49% lower. If the defect's level is nearly degenerate, those four can hide a real Jahn–Teller distortion, and that cell's value may itself be too low. Neither cell's value is known to be right. This capture's own is the first cell's, so it and the distance, Huang–Rhys factor, barrier and emission that go with it can't be trusted. The zero-phonon line doesn't depend on it.", "The charge 0 is stable by only 0.01 eV, which is within this method's error, so it may not be stable at all."]}, "run_times": ["HSE06 single point, with a search for lower states, in our DFT code, 2 runs (48 atoms): 31 to 114 s each on 8 vCPUs (AMD EPYC, Intel Xeon).", "HSE06 relaxation, with a search for lower states, in our DFT code, 5 runs (48 atoms): 33 to 305 s each on 8 vCPUs (AMD EPYC, Intel Xeon).", "HSE06 band edges of the host in our DFT code (4 atoms): 4 s on 16 vCPUs (AMD EPYC).", "HSE06 relaxation of the host's own cell in our DFT code (4 atoms): 11 s on 8 vCPUs (Intel Xeon).", "HSE06 band edges of the host in our DFT code (4 atoms): 14 s on 8 vCPUs (Intel Xeon).", "DD-RSH-CAM single point, with a search for lower states, in our DFT code, 2 runs (48 atoms): 39 to 114 s each on 8 vCPUs (AMD EPYC, Intel Xeon).", "DD-RSH-CAM relaxation, with a search for lower states, in our DFT code, 5 runs (48 atoms): 73 to 259 s each on 8 vCPUs (AMD EPYC, Intel Xeon).", "DD-RSH-CAM band edges of the host in our DFT code (4 atoms): 4 s on 16 vCPUs (AMD EPYC).", "DD-RSH-CAM relaxation of the host's own cell in our DFT code (4 atoms): 11 s on 8 vCPUs (AMD EPYC).", "DD-RSH-CAM band edges of the host in our DFT code (4 atoms): 12 s on 8 vCPUs (Intel Xeon).", "HSE06 single point of a reference in our DFT code, 2 runs (2 atoms): 7 to 20 s each on 8 vCPUs (AMD EPYC).", "r²SCAN single point, with a search for lower states, in our DFT code, 4 runs (48 atoms): 22 to 136 s each on 8 vCPUs (AMD EPYC, Intel Xeon).", "r²SCAN single point of a reference in our DFT code, 2 runs (2 atoms): 2 to 18 s each on 8 vCPUs (AMD EPYC, Intel Xeon).", "G₀W₀ of the host in our DFT code (4 atoms): 14 s on 16 vCPUs (Intel Xeon).", "G₀W₀ of a doped supercell in our DFT code, 2 runs (48 atoms): 65 to 68 s each on 16 vCPUs (Intel Xeon)."]}